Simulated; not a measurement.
{"material": "amorphous Si₃₆Ge₁₄S₅₀", "nominal_atomic_percent": {"Ge": 14.0, "S": 50.0, "Si": 36.0}, "how_its_cells_were_made": "A learned potential (a NEP) cooled 6 melts of about 100 atoms (starting temperature 1200 K) at 0.7 K/ps, under 0.3 GPa, and another, PET-MAD, annealed them. VASP, in r²SCAN+rVV10 without spin, then relaxed each glass's atoms and volume at 0 K. The melts were cooled under a load, which was chosen to bring six trial glasses near their measured densities. So fast a quench leaves more disorder than a real glass has, and the composition may really crystallise or unmix.", "cell": "Number 2 of 6. One cell's values scatter about the glass's.", "atoms_in_the_cell": {"Ge": 14, "S": 50, "Si": 36}, "structure": {"method": "A learned potential's quench, last relaxed in r²SCAN+rVV10 by our DFT code.", "cubic_cell_side_angstrom": 13.535, "positions_angstrom": {"Ge": [[6.22, 1.14, 10.73], [12.26, 9.89, 3.19], [10.83, 4.12, 7.82], [11.02, 13.09, 8.07], [10.56, 0.95, 5.99], [0.65, 2.0, 4.11], [1.97, 10.02, 4.05], [0.81, 4.55, 4.69], [0.15, 2.55, 7.38], [10.16, 0.21, 1.75], [9.31, 3.16, 5.96], [3.47, 9.92, 0.39], [6.67, 4.45, 10.46], [13.36, 10.79, 1.23]], "S": [[5.93, 5.24, 0.05], [2.51, 6.08, 13.49], [12.86, 10.44, 10.13], [7.36, 9.77, 7.99], [0.34, 2.88, 11.01], [9.61, 9.15, 10.37], [2.57, 1.2, 4.94], [5.16, 7.92, 4.43], [0.93, 7.71, 10.5], [5.71, 2.51, 5.7], [8.72, 3.65, 9.86], [10.35, 9.16, 2.21], [0.89, 13.31, 9.47], [12.5, 6.29, 1.91], [8.12, 0.52, 11.75], [2.44, 8.12, 6.95], [7.4, 12.85, 5.7], [0.83, 11.05, 6.96], [10.96, 9.94, 7.25], [9.69, 6.51, 8.13], [11.01, 6.18, 11.12], [1.97, 7.89, 2.93], [12.26, 11.91, 4.22], [11.16, 1.23, 9.63], [8.09, 9.88, 4.61], [0.25, 5.78, 8.24], [6.9, 1.21, 8.58], [6.18, 5.77, 6.99], [0.47, 2.63, 0.85], [3.53, 5.62, 9.38], [12.71, 13.47, 12.51], [5.33, 11.24, 2.91], [3.84, 3.98, 2.51], [6.53, 0.67, 1.48], [2.42, 13.33, 1.72], [10.9, 7.15, 4.96], [7.27, 3.5, 3.01], [9.24, 12.29, 9.13], [10.69, 3.63, 4.04], [9.12, 6.09, 1.92], [7.46, 6.5, 10.96], [13.18, 9.16, 13.2], [3.49, 1.41, 8.31], [2.8, 10.43, 11.77], [3.85, 2.89, 12.69], [7.46, 11.18, 0.17], [12.94, 1.0, 5.85], [6.79, 8.28, 1.32], [10.96, 3.1, 12.74], [4.81, 10.73, 6.24]], "Si": [[3.31, 7.59, 1.23], [5.25, 4.64, 8.55], [5.15, 4.6, 5.48], [6.96, 10.8, 6.17], [10.89, 7.66, 9.55], [0.89, 9.55, 11.55], [2.42, 2.38, 6.73], [9.21, 5.66, 10.12], [2.85, 4.56, 5.99], [7.55, 1.75, 13.43], [12.8, 8.21, 4.9], [10.44, 13.02, 4.06], [0.5, 0.79, 1.97], [3.96, 4.57, 0.46], [9.38, 10.26, 8.54], [9.67, 2.41, 0.8], [13.14, 11.91, 8.49], [7.97, 12.62, 1.72], [5.29, 2.4, 7.78], [5.35, 7.17, 2.44], [0.31, 6.6, 3.53], [5.96, 3.33, 12.5], [2.3, 6.08, 7.65], [9.3, 4.02, 2.52], [8.37, 11.91, 4.01], [13.02, 8.44, 9.05], [0.42, 8.92, 6.94], [12.82, 4.64, 6.62], [10.73, 7.14, 2.82], [5.68, 4.94, 3.21], [2.06, 11.2, 1.89], [13.22, 1.56, 9.46], [4.36, 9.91, 4.34], [12.83, 2.06, 12.69], [5.82, 10.18, 1.11], [12.32, 12.97, 1.03]]}}, "density": {"method": "The volume that VASP's r²SCAN+rVV10 gave after the learned potential's quench.", "known_error": "It was about 4% under the measured density in 32 chalcogenide glasses and films.", "g_per_cm3": 2.43}, "thermal_conductivity": {"method": "Calculated by the harmonic theory of Allen and Feldman, in r²SCAN+rVV10 without spin, by our plane-wave PAW DFT code. That relaxed the cell's atoms again at its volume, to 0.003 eV/Å, and found its force constants by perturbation theory, at 300 eV and Γ. They were interpolated to 4×4×4 wavevectors, with the long-ranged forces of the Born charges. A mode's diffusivity sums its couplings to the others by the heat flux, and we gave that sum's delta function a Gaussian's standard deviation of 0.76 meV, which is four spacings of the lower half of the modes. The modes have Bose–Einstein statistics, and the structure is frozen at every temperature. Anharmonicity, the long free paths of sound waves, any electrons' heat and a film's interfaces are left out.", "known_error": "It usually reads low, and it failed its check on changes. For about 35 chalcogenide glasses and films at room temperature, it gave a median of about 0.75 of the measured value, and 0.6 to 1.15 for eight in ten. Most bulk selenides read about 0.7, as did Ge₂Sb₂Te₅, the best-measured film, while one laboratory's films and two Te-rich glasses mostly read high. It followed the changes among bulk Ge–Ga–Se glasses, but among like tellurides it did worse than assuming none. Other temperatures are unchecked, and many such glasses soften or crystallise below 600 K.", "at_300_k_w_per_m_k": 0.274, "along_x_y_and_z_at_300_k_w_per_m_k": [0.272, 0.267, 0.282], "by_temperature_w_per_m_k": {"100 K": 0.204, "150 K": 0.237, "200 K": 0.256, "250 K": 0.267, "300 K": 0.274, "400 K": 0.282, "500 K": 0.286, "600 K": 0.289}}, "dielectric_response": {"method": "Perturbation theory in r²SCAN+rVV10 by our DFT code, on one shifted k-point, with the ions' part from the harmonic modes at Γ. One soft mode can dominate that part in a cell.", "known_error": "These weren't checked against measurements, and defect levels in a quenched cell's gap can inflate them. In 99 chalcogenide cells the electronic constant was a median 6% above that of a method in VASP, and the static one 9%. In this cell, the program warned that the k-points may be too few for this response.", "electronic_dielectric_constant": 6.19, "static_dielectric_constant": 8.79, "mean_born_charges_e": {"Ge": 0.9, "S": -1.56, "Si": 1.82}}, "run_times": ["r²SCAN+rVV10 relaxation, perturbation theory with a field and Allen–Feldman sums in our DFT code (100 atoms): 437 s on 16 vCPUs (AMD EPYC)."]}